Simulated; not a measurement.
{"formula": "Cs4RbZn3F12", "space_group": "Im-3m", "property": "magnetic ground state among collinear orders", "method": {"name": "r²SCAN", "program": "dft", "known_error": "On oxides and halides that come out as metals without a U in our tests, it told rightly whether a magnet has a net moment or is an antiferromagnet in 25 of 44, and gave moments to 32 of 38 that have no magnetic order. Its competing phases and elements may have used any of our builds. Put on one zero, their energies agreed within 0.13 meV per atom in nine of ten, but about one magnetic run in fifty ended in another state."}, "notes": ["The moments are spins alone, and a site's is that within a sphere whose radius is about 0.4 of its atom's shortest bond.", "A label such as F1 counts that element's sites, in the structure's order.", "Without a U, r²SCAN can turn an insulating oxide or halide with moments into a metal.", "r²SCAN can give a metal moments that are too large, or that the real one lacks, and can choose the wrong order."], "caution": "Some of these results are doubtful; see the notes after them.", "structure": {"cell": {"a": 8.82}, "sites": [["Cs", "8c", 0.25, 0.25, 0.25], ["Rb", "2a", 0, 0, 0], ["Zn", "6b", 0, 0.5, 0.5], ["F", "12d", 0.25, 0, 0.5], ["F", "12e", 0.2918, 0, 0]], "relaxed_in": "r²SCAN", "starting_structure": "a calculated one from the Alexandria database"}, "values": {"magnetic_order": "ferromagnetic", "kind_of_order_is_decided_in_this_method": false, "net_moment_μB_per_formula_unit": 1.0, "magnetisation_T": 0.034, "site_moments_μB": {"Zn": 0.11, "F1": 0.06, "F2": 0.06}, "spin_polarisation_at_fermi_level_percent": -100, "whole_band_gap_of_the_insulating_spin_eV": 6.16, "list_of_orders": [{"order": "parallel spins", "energy_meV_per_magnetic_atom": 0}, {"order": "no moments", "energy_meV_per_magnetic_atom": 22}]}, "ground_state": {"method": "r²SCAN", "program": "dft", "energy_above_hull_meV_per_atom": 26}, "notes_on_the_results": {"notes": ["A rougher run with slight opposed spins ended close enough in energy to parallel spins that those may not be the lowest, so the kind of order isn't decided.", "By their coarse meshes of k-points, the list's energies can be several meV off.", "The polarisation is averaged over about 0.1 eV, and is negative since it favours the minority spin.", "The pairs that F bridges at over 140° are Zn–F–Zn at 4.41 Å (180°).", "This is the lowest state found from five collinear starts. The list's distances and energies, per Zn, are from rougher runs with fewer k-points, on the structure relaxed from parallel spins. With the full k-points, and relaxed only where that promised a gain, the best other state lies 21 meV per Zn higher. One rougher run, whose opposed spins are slight within the atomic spheres, ended 7.8 meV per Zn above parallel spins, and isn't counted among the other states. So parallel spins may lead by less or not at all.", "The ground state's Fermi level lies about 0.2 eV below a gap of about 5.8 eV, with 1 hole between them for every 20 atoms. A functional without exact exchange, or a high symmetry, can spread out a carrier that the real crystal traps. It is a half-metal, with its gap in the majority spin."]}}